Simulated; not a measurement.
{"formula": "SrSb", "space_group": "P-62m", "property": "optical response and colour of a metal", "method": {"name": "r²SCAN+rVV10", "program": "dft", "known_error": "In our tests on 21 metals, its reflectance near 633 nm missed the measured one by 4 percentage points in the median, but by 19 to 28 in copper, TiN and AuAl₂, and in an earlier test by 38 in VN."}, "notes": ["The spectrum is that of independent particles, without local fields or spin–orbit coupling. The free electrons' damping isn't calculated, but taken as 0.1 eV. The transitions between bands are smeared by 0.1 eV, and their lifetimes, which would smooth peaks and dips, are left out.", "A reflectance is a flat surface's at normal incidence, and the colour is that of its mirror reflection in daylight. They and ε are means over polarisations. The film is free-standing and has that mean ε, and the sunlight is AM1.5G. The sphere is far smaller than the wavelength, and a value for a range is a mean over photon energy."], "caution": "Some of these results are doubtful; see the notes after them.", "values": {"unscreened_plasma_energy_of_free_electrons_eV": null, "polarisation_of_plasmon_and_onset": "none, as they are those of the mean ε", "lowest_plasmon_eV": null, "interband_onset_eV": 1.29, "reflectance_percent": {"450 nm": 42, "550 nm": 40, "633 nm": 40, "650 nm": 39}, "permittivity_at_633_nm": {"ε1": 3.5, "ε2": 15}, "interband_ε2": {"0.5 eV": 0.0, "0.75 eV": 0.0, "1 eV": 0.03, "1.25 eV": 0.45, "1.5 eV": 12, "2 eV": 14, "3 eV": 5.4, "5 eV": 9.1}, "colour_CIELAB": {"L*": 70, "a*": 0, "b*": -2, "C*": 2}, "sunlight_absorbed_by_an_opaque_piece_percent": 64, "daylight_through_a_10_nm_film_percent": 46, "width_of_hyperbolic_range_eV": 0.0, "absorption_of_a_small_sphere_in_water_um2_per_um3": {"400 to 700 nm": 9.1, "700 to 1350 nm": 0.49}, "mean_interband_ε2_from_800_to_2500_nm": 1.8}, "structure": {"cell": {"a": 8.823, "c": 6.603}, "sites": [["Sr", "3f", 0.3182, 0, 0], ["Sr", "3g", 0.6519, 0, 0.5], ["Sb", "2e", 0, 0, 0.2812], ["Sb", "4h", "1/3", "2/3", 0.2236]], "relaxed_in": "r²SCAN+rVV10", "starting_structure": "a calculated one, made by putting other elements into a structure from the Materials Project or the Crystallography Open Database and relaxing it with the learned potential PET-OMat"}, "ground_state": {"method": "r²SCAN+rVV10", "program": "dft", "energy_above_hull_meV_per_atom": 0, "magnetic_order": "none"}, "notes_on_the_results": {"notes": ["In this method it is a semimetal, whose few free carriers depend on how the Fermi level is smeared. Their plasma energy comes out under 0.1 eV, which is too rough to count as a value, and the plasmon gets none either.", "Up to 8 eV, the mean ε₂ of the transitions between bands has local peaks of 16 at 1.8 eV, 10 at 3.8 eV and 10 at 4.8 eV. It first reaches 1 at 1.29 eV.", "At 633 nm, by axis, ε is 9.3 + 1.1i across c and −8.1 + 43i along c. Depending on the polarisation, it reflects 26% across c and 68% along c, a contrast of 42 points.", "The absorption of a small sphere of it in water has no strong, clear peak between 0.5 and 5 eV, but rises to 57 μm² per μm³ by 5 eV. The sphere's plasmon needs ε₁ near −3.5 and a small ε₂.", "From 1.89 eV to 3.96 eV, ε₁ is negative for one polarisation and positive for another, and that is the widest of several such stretches. But to count as hyperbolic it has to be larger in size than ε₂ in both, and no such range is 0.05 eV wide. Within that stretch it comes nearest at 2.72 eV, where ε is 12 + 3.2i across c and −7.5 + 8.2i along c.", "The remaining notes are on the crystal's structure and ground state.", "The ground state's bands, in r²SCAN+rVV10, touch or overlap only slightly, and that functional can close a real gap.", "Spin–orbit coupling takes the ground state's density of states at the Fermi level from 0.03 to 0.05 per eV per atom."]}, "run_times": {"this_property": ["r²SCAN+rVV10 single point with independent-particle optics (12 atoms, 175 k-points, 147 empty bands): 25 min on 4 vCPUs (AMD EPYC)."]}}